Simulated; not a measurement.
{"formula": "Ti2MoMn3", "space_group": "P4/mmm", "property": "Bader charges", "method": {"name": "r²SCAN, with Bader's analysis of the density", "program": "our DFT code", "known_error": "In our tests on over 100 crystals, our DFT code's and VASP's mean charges of an element differed by 0.01 e in the median, and by about 0.3 e at most, in perchlorates, where our DFT code's match a calculation with all the electrons."}, "notes": ["Sites are numbered by element in the order of the structure's list, and are given only where an element's atoms differ by 0.05 e or more.", "A Bader charge is not an oxidation state: in a salt it's usually smaller, and in an alloy it also counts how the atoms share the space.", "Our own script averages the atoms' charges, and gives any maximum of the density on a bond between two like atoms of a non-metal or metalloid to those atoms.", "Electrons between the atoms, as in an electride, count as an atom's unless the density has a maximum there.", "The remaining notes are on the crystal's structure and ground state.", "r²SCAN can give a metal moments that are too large, or that the real one lacks, and can choose the wrong order."], "values": {"mean_charges_e": {"Ti": 1.19, "Mo": 0.07, "Mn": -0.82}, "charges_of_unlike_sites_e": {"Mn1": -1.16, "Mn2": -0.65}, "mean_basin_volumes_Å3": {"Ti": 9.8, "Mo": 14.9, "Mn": 14.7}}, "structure": {"cell": {"a": 2.97, "c": 8.939}, "sites": [["Ti", "2g", 0, 0, 0.3333], ["Mo", "1a", 0, 0, 0], ["Mn", "1d", 0.5, 0.5, 0.5], ["Mn", "2h", 0.5, 0.5, 0.1618]], "relaxed_in": "r²SCAN", "starting_structure": "a calculated one from the Alexandria database"}, "ground_state": {"method": "r²SCAN", "program": "our DFT code", "energy_above_hull_meV_per_atom": 93, "magnetic_order": "ferromagnetic"}, "run_times": {"this_property": ["Our DFT code, r²SCAN single point with Bader charges (6 atoms, 1,152 k-points, spin-polarised): 1.8 min on 4 vCPUs (AMD EPYC)."]}}